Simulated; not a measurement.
{"formula": "Ca9Y3Co4O24", "space_group": "P1", "property": "relaxed structure and formation energy", "method": {"name": "r²SCAN+U (U = 2.3 eV on Co)", "program": "dft", "known_error": "On oxides and halides with a U in our tests, it missed measured formation enthalpies by 0.03 eV per atom and volumes by 1% on average. Its competing phases and elements may have used any of our builds. Put on one zero, their energies agreed within 0.13 meV per atom in nine of ten, but about one magnetic run in fifty ended in another state."}, "notes": ["A learned potential took the relaxation's first steps, and DFT finished it. No distortion of lower symmetry was looked for, except any that an order of spins or orbitals brings, so the crystal may be unstable against one.", "The hull is built from a list of measured and predicted phases of these elements, in the same method. Most of those were relaxed by a learned potential and then loosely by DFT, which in a few left the potential's cell as it was.", "The energies of the metals with a U, and of O₂, F₂ and Cl₂, each have a shift that is fitted to measured formation enthalpies.", "A label such as Ca1 counts that element's sites, in the structure's order.", "The formation energy is relative to fcc Ca, hcp Y (ferromagnetic in r²SCAN, unlike the real metal; the moments lower that metal by about 40 meV per Y atom), Co's fitted energy and O₂'s fitted energy.", "In our tests on oxides, the gap in r²SCAN with a U missed measured ones by 0.5 eV on average, and was about as often too wide as too narrow.", "r²SCAN+U can choose the wrong magnetic order, or give one to a crystal that really has none."], "caution": "Some of these results are doubtful; see the notes after them.", "values": {"formation_energy_eV_per_atom": -2.439, "energy_above_hull_meV_per_atom": 136, "band_gap_eV": 0.41, "density_g_per_cm3": 4.16, "volume_Å3_per_atom": 12.45, "magnetic_order": "ferromagnetic", "kind_of_order_is_decided_in_this_method": false, "net_moment_μB_per_formula_unit": 9.0, "dimensions_of_bonding": 3, "is_polar": true, "nearest_neighbours_Å": {"Co–O": 1.77, "Y–O": 2.25, "Ca–O": 2.3}, "neighbours": {"Ca1, Ca2, Ca3, Ca5 and Ca7": "8 O at 2.33 to 2.68 Å", "Ca4 and Ca6": "8 O at 2.30 to 2.67 Å", "Ca8 and Ca9": "8 O at 2.36 to 2.58 Å", "Y1, Y2 and Y3": "8 O at 2.25 to 2.60 Å", "Co1, Co2, Co3 and Co4": "6 O at 1.77 to 1.95 Å [CoO₆ octahedron, angles 86 to 95°]", "O1, O2, O3, O4, O5, O8, O10, O11, O13, O14, O15, O17, O19, O21, O23 and O24": "1 Co at 1.78 to 1.94 Å, 1 Y at 2.28 to 2.55 Å and 3 Ca at 2.30 to 2.67 Å", "O6, O9 and O12": "1 Co at 1.90 to 1.92 Å, 2 Y at 2.29 to 2.60 Å and 2 Ca at 2.34 to 2.62 Å", "O7, O18, O20 and O22": "1 Co at 1.77 to 1.86 Å and 4 Ca at 2.33 to 2.64 Å", "O16": "1 Co at 1.95 Å, 2 Y at 2.25 and 2.35 Å and 2 Ca at 2.33 and 2.68 Å"}, "shortest_distances_of_other_pairs_Å": {"Ca–Co": 2.96, "Y–Co": 2.99, "Ca–Ca": 3.29, "Ca–Y": 3.34, "Y–Y": 3.66}, "lowest_mixture_of_other_formulas": [{"formula": "CaCo2O4", "space_group": "Pmmn", "share_of_atoms": 0.35, "formation_energy_eV_per_atom": -1.879, "structure_is_from": "the Materials Project"}, {"formula": "CaO2", "space_group": "C2/c", "share_of_atoms": 0.338, "formation_energy_eV_per_atom": -2.259, "structure_is_from": "OQMD"}, {"formula": "Y2O3", "space_group": "Ia-3", "share_of_atoms": 0.188, "formation_energy_eV_per_atom": -3.96, "structure_is_from": "the Materials Project"}, {"formula": "CaO", "space_group": "Fm-3m", "share_of_atoms": 0.125, "formation_energy_eV_per_atom": -3.293, "structure_is_from": "the Materials Project"}], "energy_above_that_mixture_meV_per_atom": 136}, "structure": {"cell": {"a": 6.322, "b": 6.316, "c": 12.481, "alpha": 88.05, "beta": 88.8, "gamma": 89.59}, "sites": [["Ca", "1a", 0, 0, 0], ["Ca", "1a", 0.0113, 0.0033, 0.4989], ["Ca", "1a", 0.3649, 0.3004, 0.6755], ["Ca", "1a", 0.3577, 0.2917, 0.1761], ["Ca", "1a", 0.5108, 0.1451, 0.4271], ["Ca", "1a", 0.7182, 0.6545, 0.3271], ["Ca", "1a", 0.7142, 0.6502, 0.8242], ["Ca", "1a", 0.8605, 0.5143, 0.5714], ["Ca", "1a", 0.8582, 0.5026, 0.0734], ["Y", "1a", 0.2084, 0.8, 0.2492], ["Y", "1a", 0.2172, 0.7992, 0.7519], ["Y", "1a", 0.4995, 0.1518, 0.926], ["Co", "1a", 0.1024, 0.3959, 0.8736], ["Co", "1a", 0.1072, 0.3984, 0.3724], ["Co", "1a", 0.6088, 0.9035, 0.1275], ["Co", "1a", 0.6178, 0.9071, 0.6277], ["O", "1a", 0.045, 0.6834, 0.4049], ["O", "1a", 0.0404, 0.6808, 0.9071], ["O", "1a", 0.0509, 0.4653, 0.2352], ["O", "1a", 0.0506, 0.4637, 0.7351], ["O", "1a", 0.1831, 0.1135, 0.3349], ["O", "1a", 0.177, 0.1095, 0.8409], ["O", "1a", 0.1971, 0.3469, 0.5039], ["O", "1a", 0.177, 0.3338, 0.0092], ["O", "1a", 0.3259, 0.9714, 0.0886], ["O", "1a", 0.3319, 0.9743, 0.595], ["O", "1a", 0.3944, 0.489, 0.3389], ["O", "1a", 0.3897, 0.4662, 0.8424], ["O", "1a", 0.5202, 0.6172, 0.1629], ["O", "1a", 0.5361, 0.6363, 0.6589], ["O", "1a", 0.5419, 0.963, 0.2623], ["O", "1a", 0.5427, 0.9658, 0.7764], ["O", "1a", 0.6623, 0.8252, 0.9935], ["O", "1a", 0.6818, 0.8365, 0.487], ["O", "1a", 0.6757, 0.1788, 0.0892], ["O", "1a", 0.6857, 0.1766, 0.5994], ["O", "1a", 0.8203, 0.3244, 0.9059], ["O", "1a", 0.8361, 0.3265, 0.4097], ["O", "1a", 0.9005, 0.8324, 0.664], ["O", "1a", 0.8932, 0.8295, 0.1642]], "relaxed_in": "r²SCAN+U (U = 2.3 eV on Co)", "before_relaxation": {"source": "a calculated one from the Materials Project", "space_group": "P1", "cell": {"a": 6.359, "b": 6.366, "c": 12.655, "alpha": 88.26, "beta": 88.88, "gamma": 88.98}, "sites": [["Ca", "1a", 0, 0, 0], ["Ca", "1a", 0.0012, 0.0019, 0.4986], ["Ca", "1a", 0.3595, 0.2918, 0.6756], ["Ca", "1a", 0.3601, 0.2908, 0.1783], ["Ca", "1a", 0.5028, 0.1474, 0.4272], ["Ca", "1a", 0.713, 0.6442, 0.3233], ["Ca", "1a", 0.7138, 0.6475, 0.8227], ["Ca", "1a", 0.8521, 0.5046, 0.5713], ["Ca", "1a", 0.8562, 0.5026, 0.0716], ["Y", "1a", 0.212, 0.7914, 0.2498], ["Y", "1a", 0.2146, 0.7912, 0.7505], ["Y", "1a", 0.5006, 0.1493, 0.9272], ["Co", "1a", 0.1027, 0.3935, 0.8735], ["Co", "1a", 0.1051, 0.395, 0.374], ["Co", "1a", 0.6087, 0.8989, 0.1262], ["Co", "1a", 0.6103, 0.8995, 0.6256], ["O", "1a", 0.0406, 0.682, 0.4057], ["O", "1a", 0.0416, 0.6785, 0.9066], ["O", "1a", 0.0443, 0.464, 0.2349], ["O", "1a", 0.045, 0.4605, 0.7353], ["O", "1a", 0.1778, 0.1092, 0.3358], ["O", "1a", 0.179, 0.1042, 0.8402], ["O", "1a", 0.1795, 0.3369, 0.509], ["O", "1a", 0.1839, 0.3301, 0.0084], ["O", "1a", 0.3247, 0.9664, 0.0893], ["O", "1a", 0.3249, 0.9656, 0.5935], ["O", "1a", 0.3845, 0.479, 0.3403], ["O", "1a", 0.3885, 0.4645, 0.8408], ["O", "1a", 0.5273, 0.6212, 0.1578], ["O", "1a", 0.5285, 0.6258, 0.6602], ["O", "1a", 0.5394, 0.9615, 0.2635], ["O", "1a", 0.5387, 0.9646, 0.7712], ["O", "1a", 0.6671, 0.8341, 0.9869], ["O", "1a", 0.671, 0.8238, 0.488], ["O", "1a", 0.6728, 0.1798, 0.0893], ["O", "1a", 0.6785, 0.1727, 0.5951], ["O", "1a", 0.8215, 0.3229, 0.9063], ["O", "1a", 0.8282, 0.3239, 0.4077], ["O", "1a", 0.8945, 0.8273, 0.6629], ["O", "1a", 0.8936, 0.8286, 0.1626]]}}, "notes_on_the_results": {"notes": ["The lowest orders that were compared lie within 1 meV per magnetic atom of each other, so in this method the crystal would order only below about 10 K, if at all, unless other pairs of spins couple more strongly.", "Through its 8 O, each Ca shares faces with 1 to 4 Ca, 0 to 3 Y and 2 Co, edges with 2 to 4 Ca and 0 to 2 Y, and corners with 0 to 4 Ca, 0 to 4 Y and 2 Co. Through its 8 O, Y1 shares faces with 4 Ca and 2 Co, edges with 4 Ca, and corners with 3 Ca, 1 Y and 2 Co. Through its 8 O, Y2 shares faces with 4 Ca and 2 Co, edges with 3 Ca and 1 Y, and corners with 3 Ca, 1 Y and 2 Co. Through its 8 O, Y3 shares faces with 4 Ca and 2 Co, edges with 3 Ca and 1 Y, and corners with 2 Ca, 2 Y and 2 Co. Through its 6 O, each Co shares faces with 4 to 5 Ca and 1 to 2 Y, and corners with 4 to 5 Ca and 1 to 2 Y.", "No other structure of this formula was found to lie lower.", "The magnetic order is undecided, since the lowest states are too close to rank with confidence.", "The gap depends on the order: in r²SCAN+U and on the same k-points, another state, with opposed spins and no net moment, has a gap that is 0.07 eV wider.", "Occupations of the d shells' natural orbitals, out of 1 for each spin, with U = 2.3 eV on Co: Co1, majority 1.00 × 3, 0.68, 0.66 and minority 0.99, 0.55, 0.43, 0.38, 0.31; Co2, majority 1.00 × 3, 0.66, 0.63 and minority 0.99, 0.55, 0.43, 0.39, 0.35; Co3, majority 1.00 × 3, 0.66, 0.64 and minority 0.99, 0.55, 0.43, 0.40, 0.33; Co4, majority 1.00 × 3, 0.68, 0.66 and minority 0.99, 0.55, 0.45, 0.37, 0.28.", "The electrons with a U may settle in several states, and this is the lowest that a search found in this cell.", "Whether the band gap is direct is left open, since the calculated cell is nearly 2 copies of a smaller one, whose bands it folds together."]}, "run_times": {"relaxation_and_ground_state": ["The learned potential PET-OMat, first guess at the structure, which DFT may not use (40 atoms): 16 s on 4 vCPUs (AMD EPYC).", "r²SCAN+U single point, 72 runs: from 17 s (40 atoms, 24 k-points, light settings) to 11 min (80 atoms, 48 k-points, spin-polarised) on 16 vCPUs, summing to 1.9 h.", "r²SCAN+U search for the lowest filling of the orbitals, 3 runs (40 atoms, 9 k-points, spin-polarised, light settings): 82 s to 11 min each on 16 vCPUs (AMD EPYC), summing to 23 min.", "r²SCAN+U relaxation, 2 runs (40 atoms, spin-polarised): 6.3 min (40 k-points, 13 steps) and 19 min (72 k-points, 26 steps) on 16 vCPUs (AMD EPYC).", "r²SCAN+U single point with band energies, 2 runs (40 atoms, 96 k-points, spin-polarised): 2.8 min (bands at 53 k-points) and 4.4 min (bands at 145 k-points) on 16 vCPUs (AMD EPYC).", "Together these used 45 vCPU-hours."]}}